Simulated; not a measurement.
{"formula": "Ba2Ru3O8", "space_group": "C2/m", "property": "altermagnetism and spin splitting", "method": {"name": "r²SCAN", "program": "dft", "known_error": "Its classing of a given order agreed with a second analysis for all 137 antiferromagnets in our tests, so it is as sure as the calculated order and structure."}, "notes": ["The remaining notes are on the crystal's structure and ground state.", "r²SCAN can choose the wrong magnetic order, or give one to a crystal that really has none."], "caution": "The crystal's structure or ground state is in some doubt; see the notes after the results.", "structure": {"cell": {"a": 12.1, "b": 6.38, "c": 5.374, "beta": 110.41}, "sites": [["Ba", "4i", 0.2828, 0, 0.822], ["Ru", "2a", 0, 0, 0], ["Ru", "4h", 0, 0.2553, 0.5], ["O", "4i", 0.0884, 0, 0.3999], ["O", "4i", 0.402, 0, 0.5134], ["O", "8j", 0.0894, 0.2137, 0.8784]], "relaxed_in": "r²SCAN", "starting_structure": "a calculated one from the Alexandria database"}, "values": {"is_altermagnet": false, "largest_spin_moment_within_a_sphere_μB": 1.01}, "ground_state": {"method": "r²SCAN", "program": "dft", "energy_above_hull_meV_per_atom": 67, "magnetic_order": "antiferromagnetic"}, "notes_on_the_results": {"notes": ["In the calculated order, spins are opposed in all of the Ru2–Ru2 pairs at 3.12 Å and in all of the Ru1–Ru2 pairs at 3.14 Å. An element's sites are numbered as they come in the structure. The real crystal's pattern can be another.", "It isn't an altermagnet, since a translation takes one spin's atoms to the other's, which makes the two spins' bands the same at every k-point. None of the orders that were searched is one.", "The remaining notes are on the crystal's structure and ground state.", "In its magnetic order, a distortion strains the crystal by up to 0.4% and shifts atoms by up to 0.03 Å, which is averaged out in the structure that is given.", "Without a U, the gap in r²SCAN of a compound with moments on an open d shell can be several times too narrow.", "The ground state leaves out spin–orbit coupling, which is strong on Ru, and can change or remove the moments, and with them the order and any gap."]}}